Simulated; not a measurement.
{"formula": "K2NaScF6", "space_group": "Fm-3m", "property": "electronic permittivity and Born charges", "method": {"name": "HSE06 perturbation theory, with the ions held, on the structure from r²SCAN", "program": "dft", "known_error": "In our tests of HSE06 on 19 crystals without moments, the electronic permittivity was typically 2% from the measured one, and at worst 35% too low."}, "notes": ["The indices and the reflectance, at normal incidence, hold well below the gap and above the vibrations, and the polarisability is by Clausius and Mossotti's relation.", "Tensors have x along a and y in the plane of a and b, and a Born tensor is that of the atom at its site's listed position, with a row for each direction of the field.", "The remaining notes are on the crystal's structure and ground state.", "The gap of a halide in r²SCAN is typically 25 to 35% too narrow, by our tests."], "caution": "Some of these results are doubtful; see the notes after them.", "values": {"electronic_permittivity": 1.97, "refractive_index": 1.4, "principal_refractive_indices": [1.404, 1.404, 1.404], "birefringence": 0.0, "reflectance_below_the_gap": 0.028, "electronic_polarisability_Å3_per_formula_unit": 8.77, "electronic_permittivity_tensor": [[1.97, 0, 0], [0, 1.97, 0], [0, 0, 1.97]], "born_charges_e": [{"site": "K", "mean": 1.17}, {"site": "Na", "mean": 1.12}, {"site": "Sc", "mean": 3.25}, {"site": "F", "mean": -1.12, "tensor": [[-1.58, 0, 0], [0, -0.89, 0], [0, 0, -0.89]]}]}, "structure": {"cell": {"a": 8.436}, "sites": [["K", "8c", 0.25, 0.25, 0.25], ["Na", "4a", 0, 0, 0], ["Sc", "4b", 0.5, 0.5, 0.5], ["F", "24e", 0.2622, 0, 0]], "relaxed_in": "r²SCAN", "starting_structure": "a measured one from the Crystallography Open Database"}, "ground_state": {"method": "r²SCAN", "program": "dft", "energy_above_hull_meV_per_atom": 0, "magnetic_order": "none"}, "notes_on_the_results": {"notes": ["The structure's stability wasn't tested in HSE06. In r²SCAN a vibration at Γ is imaginary, at 66i cm⁻¹."]}, "run_times": {"this_property": ["HSE06 single point (10 atoms, 16 k-points): 11 s on 16 vCPUs (Intel Xeon).", "HSE06 DFPT permittivity and Born charges with their ground state (10 atoms, 16 k-points, further k-points of its own for the field's response): 22 s on 16 vCPUs (Intel Xeon).", "Together these used 8.8 vCPU-minutes."]}}